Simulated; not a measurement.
{"formula": "Y2Sc2Si2C", "space_group": "I4/mmm", "property": "electric field gradients and quadrupole couplings", "method": {"name": "r²SCAN", "program": "dft", "known_error": "In our tests on 74 crystals, 83 quadrupole couplings of various elements lay typically 10% from the measured ones, and within 25% four times in five, though small ones can be far off."}, "notes": ["The gradients are for atoms at rest. Vzz is the tensor's principal value of largest size. A coupling is the size of eQVzz/h, for the isotope's tabulated quadrupole moment Q (Stone, IAEA, INDC(NDS)-0833, 2021)."], "caution": "Some of these results are doubtful; see the notes after them.", "values": {"sites": {"Y": {"Vzz_1e21_V_per_m2": -9.18, "asymmetry": 0.0}, "Sc": {"Vzz_1e21_V_per_m2": -11.7, "asymmetry": 0.01, "Vzz_axis": "at right angles to c (towards a neighbouring C)", "isotope": "45Sc", "quadrupole_coupling_size_MHz": 62.2, "highest_NQR_line_MHz": 13.3}, "Si": {"Vzz_1e21_V_per_m2": -0.97, "asymmetry": 0.0}, "C": {"Vzz_1e21_V_per_m2": 0.99, "asymmetry": 0.0}}}, "structure": {"cell": {"a": 4.381, "c": 14.994}, "sites": [["Y", "4e", 0, 0, 0.1658], ["Sc", "4c", 0, 0.5, 0], ["Si", "4e", 0, 0, 0.3677], ["C", "2a", 0, 0, 0]], "relaxed_in": "r²SCAN", "starting_structure": "a calculated one from the Alexandria database"}, "ground_state": {"method": "r²SCAN", "program": "dft", "energy_above_hull_meV_per_atom": 0, "magnetic_order": "none"}, "notes_on_the_results": {"notes": ["Among the atoms of Sc, Vzz lies along 2 different directions.", "At Y, Si and C, a coarser mesh of k-points may change the gradient by up to a quarter, or by 0.04 × 10²¹ V/m² where it is small."]}, "run_times": {"this_property": ["r²SCAN single point with electric field gradients (7 atoms, 3,087 k-points): 10 s on 16 vCPUs (AMD EPYC).", "r²SCAN single point with electric field gradients (7 atoms, 1,728 k-points): 17 s on 4 vCPUs (AMD EPYC).", "Together these used 3.8 vCPU-minutes."]}}